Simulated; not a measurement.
{"formula": "Ba2CrS4", "space_group": "Pnma", "property": "electronic permittivity and Born charges", "method": {"name": "HSE06 perturbation theory, with the ions held, on the structure from r²SCAN+rVV10, in its magnetic order", "program": "dft", "known_error": "In our tests of HSE06 on 15 magnetic insulators, beside four in which it gave no value or didn't finish, the electronic permittivity was typically 6% from the measured one, and no crystal's mean error was much over 10%, except in two compounds of Eu, whose values were 20 and 51% too high."}, "notes": ["The indices and the reflectance, at normal incidence, hold well below the gap and above the vibrations, and the polarisability is by Clausius and Mossotti's relation. A single permittivity is a mean over directions, and the single index and the reflectance follow from the mean electronic permittivity. The principal indices are listed lowest first, and the birefringence is their spread.", "Tensors have x along a and y in the plane of a and b, and a Born tensor is that of the atom at its site's listed position, with a row for each direction of the field. An element's sites are numbered in the structure's order.", "The structure's stability wasn't tested in HSE06.", "The remaining notes are on the crystal's structure and ground state.", "Without a U, the gap in r²SCAN+rVV10 of a compound with moments on an open d shell can be several times too narrow.", "r²SCAN+rVV10 can choose the wrong magnetic order, or give one to a crystal that really has none."], "caution": "Some of these results are doubtful; see the notes after them.", "structure": {"cell": {"a": 9.053, "b": 6.699, "c": 12.032}, "sites": [["Ba", "4c", 0.0248, 0.25, 0.1696], ["Ba", "4c", 0.3641, 0.25, 0.9067], ["Cr", "4c", 0.2694, 0.25, 0.5736], ["S", "4c", 0.0074, 0.25, 0.8994], ["S", "4c", 0.1931, 0.25, 0.4026], ["S", "8d", 0.1679, 0.5074, 0.6469]], "relaxed_in": "r²SCAN+rVV10", "starting_structure": "a calculated one from the Alexandria database"}, "values": {"electronic_permittivity": 5.89, "refractive_index": 2.43, "principal_refractive_indices": [2.348, 2.405, 2.522], "birefringence": 0.173, "reflectance_below_the_gap": 0.173, "electronic_polarisability_Å3_per_formula_unit": 27.0, "electronic_permittivity_tensor": [[5.79, 0, 0], [0, 6.36, 0], [0, 0, 5.51]], "born_charges_e": [{"site": "Ba1", "mean": 2.98, "tensor": [[2.74, 0, 0.18], [0, 3.0, 0], [0.1, 0, 3.19]]}, {"site": "Ba2", "mean": 2.77, "tensor": [[3.32, 0, -0.12], [0, 2.62, 0], [0.04, 0, 2.37]]}, {"site": "Cr", "mean": 2.79, "tensor": [[2.84, 0, 0.17], [0, 3.32, 0], [0.14, 0, 2.22]]}, {"site": "S1", "mean": -2.14, "tensor": [[-3.52, 0, 0.01], [0, -1.45, 0], [0.2, 0, -1.45]]}, {"site": "S2", "mean": -2.16, "tensor": [[-1.71, 0, -0.55], [0, -1.74, 0], [-0.42, 0, -3.03]]}, {"site": "S3", "mean": -2.12, "tensor": [[-1.84, 0.35, 0.37], [0.74, -2.87, -0.75], [0.21, -0.61, -1.65]]}]}, "ground_state": {"method": "r²SCAN+rVV10", "program": "dft", "energy_above_hull_meV_per_atom": 25, "magnetic_order": "ferromagnetic", "kind_of_order_is_decided_in_this_method": false}, "notes_on_the_results": {"notes": ["Where the gap without exact exchange is narrow or closed, as it is here, HSE06's electronic permittivity can be far off.", "The remaining notes are on the crystal's structure and ground state.", "The magnetic order is undecided, since the lowest states are too close to rank with confidence.", "The gap depends on the order: in r²SCAN+rVV10 and on the same k-points, another state, with opposed spins and no net moment, has a gap that is 0.18 eV wider."]}, "run_times": {"this_property": ["HSE06 single point (28 atoms, 12 k-points, spin-polarised): 85 s on 16 vCPUs (Intel Xeon).", "HSE06 DFPT permittivity and Born charges with their ground state (28 atoms, 12 k-points, further k-points of its own for the field's response, spin-polarised): 18 min on 32 vCPUs (Intel Xeon).", "Together these used 9.8 vCPU-hours."]}}